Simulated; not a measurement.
{"formula": "HgZnSe2", "space_group": "Pna2_1", "property": "band gap under pressure", "method": {"name": "r²SCAN+rVV10, from cells of slightly less and more volume with the shape and atoms relaxed, at 0 K", "program": "dft", "known_error": "In our tests of r²SCAN on nine mostly stiff crystals without moments, the gap's dE/d ln V was on average 1.0 eV from the measured one and its dE/dP 7 meV per GPa, though a soft crystal's error per GPa can be many times that."}, "notes": ["The slopes leave out spin–orbit coupling, which can change them.", "The remaining notes are on the crystal's structure and ground state.", "Without spin–orbit coupling, a narrow gap in r²SCAN+rVV10 of a compound of Sb, Te, Hg or Tl can be too wide as well as too narrow."], "structure": {"cell": {"a": 7.162, "b": 8.323, "c": 6.83}, "sites": [["Hg", "4a", 0.0875, 0.1241, 0], ["Zn", "4a", 0.0788, 0.6255, 0.0027], ["Se", "4a", 0.0678, 0.6113, 0.6452], ["Se", "4a", 0.0963, 0.1387, 0.6113]], "relaxed_in": "r²SCAN+rVV10", "starting_structure": "a calculated one from the Alexandria database"}, "values": {"gap_slope_with_pressure_meV_per_GPa": 41.8, "gap_slope_with_log_volume_eV": -2.51, "least_direct_gap_slope_with_log_volume_eV": -2.51, "hydrostatic_bulk_modulus_GPa": 60.0}, "ground_state": {"method": "r²SCAN+rVV10", "program": "dft", "energy_above_hull_meV_per_atom": 20, "band_gap_eV": 0.52, "band_gap_with_spin_orbit_eV": 0.42, "magnetic_order": "none"}, "notes_on_the_results": {"notes": ["With 2% less and more volume (steps of 0.02 in ln V), and the shape and atoms relaxed, the pressure changes by +1.25 and −1.14 GPa, which is a bulk modulus of 60.0 GPa. Each 1% of volume changes a by 0.36%, b by 0.34% and c by 0.30%.", "The r²SCAN+rVV10 gap changes by +50 meV when squeezed and by −50 meV when stretched, so dE/d ln V is −2.51 eV and dE/dP is 41.8 meV per GPa.", "The gap stays direct, so the least direct gap has nearly the same slope."]}, "run_times": {"this_property": ["r²SCAN+rVV10 relaxation in a fixed cell, 6 runs (16 atoms, 96 k-points): from 18 s (1 step) to 61 s (5 steps) on 16 vCPUs (AMD EPYC), summing to 3.9 min.", "r²SCAN+rVV10 single point with band energies, 3 runs (16 atoms, 72 k-points, bands at 30 k-points): 14 to 26 s each on 16 vCPUs, summing to 57 s.", "Together these used 78 vCPU-minutes."]}}